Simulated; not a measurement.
{"molecule": "TiCl", "what": "The cross section and rate for the ionisation of titanium monochloride by electrons, with its polarisability, in the gas", "formula": "ClTi", "about": "Each species is calculated as one molecule in vacuum, in its lowest form found. Molecules are chosen to fill series, and some have never been made.", "series": ["The ions of MCl, in the gas", "The ions of TiX, in the gas", "The ions of TiCpₙCl, in the gas", "The ions of TiHₙCl, in the gas", "The ions of TiFₙCl, in the gas", "The ions of TiClₙ, in the gas", "The ions of TiClBrₙ, in the gas", "The ions of TiCl(NH2)ₙ, in the gas", "The ions of TiCl(NMe2)ₙ, in the gas", "The ions of TiCl(OH)ₙ, in the gas", "The ions of TiCl(OMe)ₙ, in the gas"], "method": {"structure": "The lowest form found of the neutral, a quartet, from starts that the learned potential OrbMol-v2 proposed. It was relaxed in ωB97X-D3(BJ), in PySCF.", "cross_section": "The binary-encounter-Bethe (BEB) model of Kim and Rudd (Phys. Rev. A 50, 3954), a formula with no fitted constant, on the binding and kinetic energies of Hartree–Fock orbitals from PySCF 2.15.1. Those are in def2-TZVP. The level with the largest share (86%) of the orbital that ωB97X-D3(BJ)'s ion lacks is moved to ωB97M-V's vertical ionisation energy, as is any that lies above that, and the others keep Hartree–Fock's energies, which are often too deep. The rates depend strongly on those levels, so they're rougher than the peak. It's the total over all the ions that a collision gives, but leaves out excitation followed by autoionisation. Orbitals of like energies are listed together. Atoms beyond Ne have that basis uncontracted, and SBKJC core potentials, after Huo and Kim (Chem. Phys. Lett. 319, 576). Ionisation from those cores is left out.", "on_G₀W₀'s_levels": "The same sum, on ωB97X-D3(BJ)'s orbitals in that basis, with their binding energies from PySCF's G₀W₀ (density-fitted, by analytic continuation), and with no level moved. Each estimates a band of the photoelectron spectrum, without spin–orbit coupling, though beyond about 20 eV a real band often breaks up into satellites. Levels that DFT puts deeper than 40 eV only keep DFT's energies, and are marked so. A level's make-up is Löwdin's, in the free atoms' orbitals. Each spin has levels of its own, which only roughly stand for the ion's multiplets.", "dipole_and_polarisability": "ωB97M-V without its VV10 term, in PySCF, with all electrons in x2c-TZVPPall and diffuse functions. The polarisability is the electronic part alone, from the dipole in small static fields."}, "checks_against_measurements": ["On 1 measured peak cross section of a transition metal's compound, BEB on Hartree–Fock's levels is off by 0.30 Å² (2.0%), but that is too few to judge. BEB on G₀W₀'s levels is off by 9.7%.", "The rates, and the cross sections away from the peak, aren't checked.", "On 23 measured first photoelectron bands of transition metals' compounds (mostly closed shells), G₀W₀ is off by a mean of 0.25 eV (2.6%) and at most 0.7 eV, which passes the limit of 5% that was set beforehand. Their deeper levels aren't checked.", "On 16 measured polarisabilities (of hydrides, halides, three metallocenes and OsO4), ωB97M-V is off by a mean of 0.31 Å³ (3.6%), which passes the limit of 6% that was set beforehand, as do its trends. It had no case like this one, so this counts as unchecked."], "vertical_ionisation_energy_eV": {"ωB97M-V": 6.96, "PBE0-D3(BJ)": 7.12, "r²SCAN-D4": 7.24, "B2GP-PLYP-D3(BJ)": 7.0, "CCSD(T)": 7.05}, "Hartree–Fock_orbitals_[binding_eV,kinetic_eV,electrons]": [[6.9, 10.9, 1, "moved to the ionisation energy"], [10.8, 59.1, 2], [11.5, 22.0, 2], [12.5, 65.4, 2], [12.6, 25.3, 2], [27.7, 15.4, 2], [46.7, 64.8, 3], [51.3, 65.0, 3], [77.1, 36.6, 1], [80.9, 36.8, 1]], "BEB_cross_section_Å²": {"8 eV": 0.296, "10 eV": 0.834, "12 eV": 1.39, "15 eV": 2.74, "20 eV": 4.51, "30 eV": 6.37, "50 eV": 7.5, "70 eV": 7.57, "100 eV": 7.16, "200 eV": 5.54, "500 eV": 3.23, "1000 eV": 1.95}, "its_peak": {"eV": 62, "Å²": 7.6}, "BEB_rate_coefficient_for_Maxwellian_electrons_m³_per_s": {"kT = 2 eV": {"value": 9.4e-16, "with_the_methods'_highest_and_lowest_ionisation_energies": [7.9e-16, 9.4e-16]}, "kT = 3 eV": {"value": 4.5e-15, "with_the_methods'_highest_and_lowest_ionisation_energies": [4e-15, 4.5e-15]}, "kT = 5 eV": {"value": 1.9e-14, "with_the_methods'_highest_and_lowest_ionisation_energies": [1.8e-14, 1.9e-14]}, "kT = 10 eV": {"value": 7.3e-14, "with_the_methods'_highest_and_lowest_ionisation_energies": [7e-14, 7.3e-14]}}, "on_G₀W₀'s_levels": {"G₀W₀_levels_[binding_eV,kinetic_eV,electrons,make-up]": [[7.1, 24.9, 1, "75% Ti 4s"], [8.0, 94.0, 2, "85% Ti 3d"], [10.9, 22.7, 2, "94% Cl 3p"], [11.1, 27.6, 2, "85% Cl 3p"], [11.8, 27.1, 2, "88% Cl 3p"], [23.3, 15.7, 2, "92% Cl 3s"], [41.5, 64.3, 3, "100% Ti 3p", "DFT's"], [43.8, 64.6, 3, "100% Ti 3p", "DFT's"], [66.8, 36.4, 1, "100% Ti 3s", "DFT's"], [68.9, 36.6, 1, "100% Ti 3s", "DFT's"]], "BEB_cross_section_Å²": {"8 eV": 0.168, "10 eV": 0.724, "12 eV": 1.48, "15 eV": 3.08, "20 eV": 5.06, "30 eV": 7.25, "50 eV": 8.63, "70 eV": 8.74, "100 eV": 8.28, "200 eV": 6.42, "500 eV": 3.73, "1000 eV": 2.26}, "its_peak": {"eV": 62, "Å²": 8.77}, "BEB_rate_coefficient_for_Maxwellian_electrons_m³_per_s": {"kT = 2 eV": 8.8e-16, "kT = 3 eV": 4.7e-15, "kT = 5 eV": 2.1e-14, "kT = 10 eV": 8.2e-14}, "agreement": "Its first level, at 7.06 eV, is 1% above ωB97M-V's vertical ionisation energy. Its peak is 15% above that on Hartree–Fock's levels, and its rate at kT = 3 eV is 3% above theirs."}, "in_ωB97M-V": {"dipole_moment_D": 4.26, "mean_polarisability_Å³": 15.5}, "atoms_in_ωB97X-D3(BJ)_Å": "Ti 0.000 0.000 0.000; Cl -1.495 -1.690 -0.176", "run_times": ["ωB97X-D3(BJ) relaxations of a neutral species, with its vibrations, and its single points in four functionals and with spin–orbit coupling, and its ions at that structure, its Hartree–Fock orbitals and its dipole in small fields, in PySCF (2 atoms): 236 s on 4 vCPUs (AMD EPYC).", "ωB97X-D3(BJ) single points of a neutral and its cation, with the neutral's Hartree–Fock orbitals and G0W0 levels, in PySCF (2 atoms): 30 s on 4 vCPUs (AMD EPYC)."]}